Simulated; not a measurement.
{"formula": "Cs2NaHoCl6", "space_group": "Fm-3m", "property": "electronic permittivity and Born charges", "method": {"name": "HSE06 perturbation theory, with the ions held, on the structure from r²SCAN+rVV10", "program": "our DFT code", "known_error": "In our tests of HSE06 on 19 crystals without moments, the electronic permittivity was typically 2% from the measured one, and at worst 35% too low, but no tested crystal had 4f in the core."}, "notes": ["The indices and the reflectance, at normal incidence, hold well below the gap and above the vibrations, and the polarisability is by Clausius and Mossotti's relation.", "Tensors have x along a and y in the plane of a and b, and a Born tensor is that of the atom at its site's listed position, with a row for each direction of the field.", "The structure's stability wasn't tested in HSE06.", "The remaining notes are on the crystal's structure and ground state.", "Ho is calculated as trivalent, with its 4f electrons held in the core, so their moment and levels are left out. Its PAW file is pslibrary's, regenerated with an added f projector that was set by agreement with VASP.", "The gap in r²SCAN+rVV10 is usually too narrow, but the 4f levels that are left out, above all Pr's and Tb's, can really lie inside a wide gap, and make the real one narrower still."], "values": {"electronic_permittivity": 2.67, "refractive_index": 1.63, "principal_refractive_indices": [1.633, 1.633, 1.633], "birefringence": 0.0, "reflectance_below_the_gap": 0.058, "electronic_polarisability_Å3_per_formula_unit": 25.5, "electronic_permittivity_tensor": [[2.67, 0, 0], [0, 2.67, 0], [0, 0, 2.67]], "born_charges_e": [{"site": "Cs", "mean": 1.32}, {"site": "Na", "mean": 1.25}, {"site": "Ho", "mean": 3.39}, {"site": "Cl", "mean": -1.21, "tensor": [[-1.85, 0, 0], [0, -0.89, 0], [0, 0, -0.89]]}]}, "structure": {"cell": {"a": 10.611}, "sites": [["Cs", "8c", 0.25, 0.25, 0.25], ["Na", "4a", 0, 0, 0], ["Ho", "4b", 0.5, 0.5, 0.5], ["Cl", "24e", 0.2548, 0, 0]], "relaxed_in": "r²SCAN+rVV10", "starting_structure": "a calculated one from the Materials Project"}, "ground_state": {"method": "r²SCAN+rVV10", "program": "our DFT code", "energy_above_hull_meV_per_atom": 0, "magnetic_order_without_4f_moments": "none"}, "run_times": {"this_property": ["Our DFT code, HSE06 single point (10 atoms, 2×2×2 k-mesh): 10 s on 16 vCPUs (AMD EPYC).", "Our DFT code, HSE06 DFPT permittivity and Born charges with their ground state (10 atoms, 2×2×2 k-mesh, 2×2×2 k-mesh for the field's response in a reduced basis, 6×6×6 k-mesh for the sum of the electric susceptibility, 2×2×2 k-mesh for the exact exchange in that response): 6.0 min on 16 vCPUs (AMD EPYC).", "Together these used 98 vCPU-minutes."]}}